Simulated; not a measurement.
{"material": "amorphous Si₁O₀.₄₄N₁.₀₄ on monolayer MoS₂", "family": "amorphous insulators on monolayer channels", "design": {"channel": "MoS2", "host": "Si", "guest": null, "share": 0.5, "nitrogen": 0.7}, "what": "one periodic stack of amorphous Si₁O₀.₄₄N₁.₀₄ and monolayer MoS₂, with two interfaces", "formula": "Mo12H8N60O26S24Si56", "method": "A stack is periodic, with one perfect trigonal prismatic sheet of 12 formula units between the two faces of a film of the insulator. The film was melted and quenched alone by the learned potential PET-MAD, with every mass set to 25 u, and four hydrogens on each face, which extra anions balance (two H₂O in an oxide). Restraints kept it within 21 Å, the anions apart, and each hydrogen on an anion near its face. That potential, with D3's dispersion, laid the sheet on the film and set the stack's height. Then r²SCAN+rVV10 relaxed its atoms for up to about eight steps at Γ, and r²SCAN at one other k-point lined up the sheet and the film's middle by the potentials at their atoms. The insulator's edges are medians over 5 cells of the glass alone, which PET-MAD quenched and r²SCAN relaxed. They are from PBE0 with 1/ε∞ of exact exchange, in one snapshot of PET-MAD's zero-point and 300 K vibrations. The sheet is cut from the 2H crystal, as r²SCAN+rVV10 relaxes that. Its edges are the free sheet's in HSE06, each moved as spin–orbit coupling moves r²SCAN's. The code is our DFT code, but for the crystal, the spin–orbit shifts and the glass's ε∞, which are VASP's.", "check_against_measurements": {"summary": "This method failed its check, against 20 barriers for holes by photoemission on MoS₂ and WS₂ of one or more layers. A change of insulator was 1.31 eV off (root mean square), where 0.5 was allowed and predicting no change gives 1.28. The values were 1.0 eV off, and the worst, one each of TiO₂ and ZnO, 2.5 eV. Three changes of channel on silica were 0.95 eV off, against 0.57. Six conduction edges by internal photoemission were from 0.4 eV too low to 1.4 eV too high. These figures are from before hydrogen was tethered to the anions in the melt. The channel's gap, which the barrier for electrons subtracts, is unchecked, as are the density, the permittivity and the bonds.", "properties": {}}, "caveats": ["The barriers rest on the dipoles of the film's faces, which the potential and the assumed amount of hydrogen set, and the standard errors leave that out. The potential feels no long-range field, and nothing keeps a film unpolarised. So a stack's barriers are for the film's middle, between faces whose own can differ by 2 eV. An insulator that is grown on a sheet may meet it quite differently, and its screening of the sheet's gap isn't included.", "A stack has a gap if r²SCAN gives it over 0.3 eV at its one k-point. The others are averaged in, and the mean is unsound if they are the majority.", "By our own rule, a cell is partly crystallised if its cations' strongest Bragg peak is over half a perfect crystal's. Glassy ones have 0.15 to 0.4 of it, and some lie between.", "The hybrid's gaps of these glasses can miss those of real films by about 2 eV either way. Silica's is 9.9 eV against a measured 8.9 (Afanas'ev and Stesmans, 2000).", "The quick quench leaves defects in some films, such as molecules of water, or silicon with under four anions."], "this_stack": {"electron_barrier_ev": null, "hole_barrier_ev": null, "r2scan_gap_at_one_k_point_ev": 0.047}, "mean_of_all_stacks": {"electron_barrier_ev": null, "hole_barrier_ev": null, "percent_with_a_gap": 43.75}, "partly_crystallised": false, "strongest_bragg_peak_of_the_cations": 0.165, "closest_pair_across_without_hydrogen": {"atoms": "S–N", "angstrom": 2.95}, "hydrogens_on_no_anion": 0, "oxygens_with_two_or_more_hydrogens": 0, "silicons_with_under_four_anions": 8, "quench_ps": 14.7, "structure_from_learned_potential": {"lattice_angstrom": [[11.0, 0.0, 0.0], [-5.5, 9.526, 0.0], [0.0, 0.0, 27.773]], "sites_fractional": [["Mo", 0.1513, 0.6614, 0.0659], ["S", 0.8196, 0.3294, 0.0088], ["S", 0.8175, 0.3277, 0.1208], ["Mo", 0.3193, 0.9964, 0.0652], ["S", 0.986, 0.6619, 0.0093], ["S", 0.9842, 0.6622, 0.1216], ["Mo", 0.1528, 0.1619, 0.0646], ["S", 0.8195, 0.8281, 0.0087], ["S", 0.819, 0.8284, 0.1207], ["Mo", 0.3191, 0.4951, 0.0654], ["S", 0.9861, 0.1627, 0.0088], ["S", 0.9868, 0.1625, 0.1203], ["Mo", 0.4865, 0.8284, 0.0651], ["S", 0.1509, 0.4949, 0.0102], ["S", 0.1518, 0.4947, 0.1218], ["Mo", 0.4861, 0.3284, 0.0648], ["S", 0.1525, 0.995, 0.009], ["S", 0.1521, 0.9962, 0.1209], ["Mo", 0.653, 0.662, 0.0652], ["S", 0.3193, 0.3294, 0.0088], ["S", 0.3193, 0.3281, 0.1208], ["Mo", 0.8188, 0.9948, 0.0645], ["S", 0.4856, 0.6615, 0.0092], ["S", 0.4867, 0.6626, 0.1213], ["Mo", 0.6519, 0.1619, 0.0642], ["S", 0.3191, 0.8281, 0.0105], ["S", 0.3199, 0.8299, 0.1213], ["Mo", 0.8187, 0.495, 0.0652], ["S", 0.4851, 0.1618, 0.0086], ["S", 0.487, 0.1628, 0.1206], ["Mo", 0.9855, 0.8289, 0.0651], ["S", 0.6532, 0.4954, 0.0091], ["S", 0.6521, 0.4952, 0.1212], ["Mo", 0.9847, 0.3281, 0.0653], ["S", 0.6517, 0.9945, 0.0084], ["S", 0.6508, 0.9961, 0.1198], ["N", 0.5011, 0.3168, 0.8419], ["Si", 0.1698, 0.6369, 0.8783], ["N", 0.8643, 0.8149, 0.3847], ["Si", 0.4748, 0.7303, 0.8174], ["N", 0.3831, 0.8072, 0.3316], ["N", 0.1294, 0.4881, 0.4818], ["N", 0.6456, 0.327, 0.7514], ["N", 0.3497, 0.0618, 0.4768], ["Si", 0.2219, 0.5817, 0.7616], ["N", 0.2223, 0.4132, 0.5625], ["N", 0.8966, 0.8778, 0.5495], ["N", 0.6232, 0.7685, 0.3646], ["Si", 0.4861, 0.7279, 0.3253], ["Si", 0.0298, 0.8698, 0.4016], ["Si", 0.2644, 0.991, 0.3678], ["O", 0.7197, 0.1457, 0.5863], ["Si", 0.3466, 0.5919, 0.5625], ["Si", 0.3445, 0.5283, 0.3971], ["N", 0.5119, 0.8942, 0.8151], ["N", 0.7966, 0.0036, 0.2165], ["O", 0.2684, 0.2472, 0.4983], ["N", 0.2911, 0.8205, 0.4786], ["N", 0.0685, 0.2304, 0.7585], ["O", 0.2164, 0.6287, 0.5604], ["N", 0.0002, 0.5568, 0.873], ["Si", 0.3079, 0.5117, 0.866], ["Si", 0.9294, 0.6208, 0.837], ["Si", 0.4568, 0.7466, 0.6526], ["O", 0.8289, 0.9296, 0.2995], ["O", 0.0006, 0.2541, 0.6682], ["N", 0.2635, 0.6095, 0.8238], ["N", 0.8361, 0.0026, 0.633], ["N", 0.4194, 0.6623, 0.5073], ["Si", 0.4578, 0.9865, 0.3344], ["N", 0.41, 0.2792, 0.4067], ["O", 0.7588, 0.5222, 0.8324], ["Si", 0.4034, 0.2111, 0.2931], ["Si", 0.6547, 0.4561, 0.7134], ["N", 0.2881, 0.6456, 0.4117], ["O", 0.1329, 0.3853, 0.287], ["N", 0.1118, 0.1366, 0.5869], ["N", 0.2743, 0.202, 0.7775], ["O", 0.5799, 0.5505, 0.5298], ["O", 0.6192, 0.0909, 0.3193], ["O", 0.7197, 0.6965, 0.6237], ["O", 0.993, 0.7988, 0.843], ["N", 0.5688, 0.3147, 0.3184], ["O", 0.1086, 0.5764, 0.3369], ["Si", 0.2496, 0.2757, 0.5569], ["Si", 0.2351, 0.7703, 0.6869], ["O", 0.174, 0.9273, 0.5504], ["Si", 0.2796, 0.6601, 0.4731], ["N", 0.2654, 0.9171, 0.8044], ["N", 0.2929, 0.272, 0.3184], ["Si", 0.7651, 0.0953, 0.4339], ["Si", 0.6965, 0.2634, 0.3303], ["Si", 0.9741, 0.5903, 0.7236], ["N", 0.9397, 0.4064, 0.5635], ["O", 0.8203, 0.5275, 0.6974], ["N", 0.4132, 0.3128, 0.5776], ["O", 0.3037, 0.9353, 0.6718], ["Si", 0.2324, 0.3349, 0.7824], ["Si", 0.8348, 0.8523, 0.61], ["Si", 0.6719, 0.6739, 0.4031], ["Si", 0.9876, 0.2998, 0.7252], ["Si", 0.4034, 0.9072, 0.7755], ["N", 0.4086, 0.2119, 0.2321], ["N", 0.5533, 0.7684, 0.269], ["N", 0.61, 0.0261, 0.4582], ["Si", 0.6753, 0.1932, 0.7344], ["N", 0.3114, 0.4884, 0.7503], ["Si", 0.0234, 0.1288, 0.6434], ["Si", 0.7794, 0.3096, 0.575], ["Si", 0.5193, 0.3094, 0.6214], ["N", 0.483, 0.6357, 0.8658], ["N", 0.4919, 0.5679, 0.4298], ["Si", 0.2046, 0.9085, 0.4937], ["Si", 0.4763, 0.0307, 0.6741], ["N", 0.5339, 0.6816, 0.6931], ["N", 0.1545, 0.0509, 0.3875], ["Si", 0.878, 0.8222, 0.4926], ["Si", 0.2278, 0.7147, 0.3665], ["O", 0.5456, 0.3275, 0.4878], ["Si", 0.2486, 0.2326, 0.3785], ["O", 0.4831, 0.1668, 0.6476], ["O", 0.2279, 0.5439, 0.9094], ["N", 0.7068, 0.7088, 0.2191], ["O", 0.8305, 0.226, 0.7505], ["N", 0.0704, 0.7363, 0.688], ["Si", 0.0666, 0.9633, 0.5767], ["O", 0.685, 0.2963, 0.3893], ["Si", 0.7911, 0.9014, 0.356], ["O", 0.289, 0.6917, 0.6513], ["Si", 0.7118, 0.0574, 0.635], ["Si", 0.1231, 0.1073, 0.744], ["N", 0.2617, 0.3486, 0.8447], ["Si", 0.5401, 0.6253, 0.2379], ["N", 0.8604, 0.3362, 0.3106], ["Si", 0.7326, 0.8566, 0.2503], ["O", 0.7043, 0.172, 0.6746], ["N", 0.4155, 0.0071, 0.3925], ["Si", 0.3868, 0.2269, 0.4663], ["O", 0.4795, 0.0621, 0.8749], ["N", 0.7209, 0.7425, 0.4658], ["N", 0.66, 0.3623, 0.5795], ["Si", 0.3231, 0.2265, 0.8379], ["Si", 0.3108, 0.9661, 0.8642], ["N", 0.5926, 0.5219, 0.7583], ["N", 0.3971, 0.4722, 0.2418], ["Si", 0.0843, 0.8354, 0.7925], ["O", 0.8051, 0.0376, 0.3855], ["Si", 0.0264, 0.4257, 0.3118], ["N", 0.0572, 0.4836, 0.7309], ["N", 0.9926, 0.8748, 0.6293], ["O", 0.2608, 0.0867, 0.8721], ["N", 0.1194, 0.0883, 0.6827], ["N", 0.1441, 0.8141, 0.3779], ["Si", 0.5798, 0.3627, 0.3788], ["Si", 0.6224, 0.4195, 0.8005], ["Si", 0.0986, 0.4641, 0.544], ["Si", 0.5465, 0.632, 0.4854], ["N", 0.465, 0.6413, 0.6076], ["N", 0.3401, 0.0386, 0.3118], ["O", 0.6769, 0.5316, 0.3872], ["Si", 0.3025, 0.4216, 0.2925], ["N", 0.997, 0.659, 0.7785], ["N", 0.5404, 0.9276, 0.6455], ["Si", 0.074, 0.3437, 0.4455], ["N", 0.3056, 0.7533, 0.7399], ["Si", 0.4416, 0.982, 0.4512], ["Si", 0.563, 0.598, 0.6452], ["Si", 0.4959, 0.6074, 0.7503], ["N", 0.1979, 0.3513, 0.4051], ["N", 0.0507, 0.9255, 0.7483], ["Si", 0.5585, 0.3961, 0.5396], ["N", 0.256, 0.8127, 0.896], ["N", 0.9168, 0.2181, 0.456], ["N", 0.5124, 0.0426, 0.7351], ["N", 0.0325, 0.8556, 0.4663], ["N", 0.5579, 0.4423, 0.6619], ["Si", 0.0683, 0.9016, 0.6861], ["N", 0.3748, 0.5504, 0.3367], ["H", 0.3372, 0.1237, 0.2151], ["H", 0.8106, 0.0043, 0.1809], ["H", 0.4174, 0.2991, 0.2163], ["H", 0.8551, 0.0987, 0.2317], ["H", 0.5662, 0.6283, 0.877], ["H", 0.524, 0.0104, 0.861], ["H", 0.3189, 0.8295, 0.9249], ["H", 0.5391, 0.2708, 0.8646]]}, "structure_after_r2scan": {"lattice_angstrom": [[11.0, 0.0, 0.0], [-5.5, 9.526, 0.0], [0.0, 0.0, 27.773]], "sites_fractional": [["Mo", 0.0862, 0.6894, 0.0633], ["S", 0.7535, 0.3569, 0.0062], ["S", 0.7533, 0.3559, 0.1188], ["Mo", 0.2532, 0.0233, 0.0628], ["S", 0.9205, 0.6895, 0.0066], ["S", 0.9193, 0.6892, 0.1193], ["Mo", 0.0873, 0.1899, 0.0622], ["S", 0.754, 0.8561, 0.0063], ["S", 0.7538, 0.855, 0.1185], ["Mo", 0.2534, 0.5233, 0.0627], ["S", 0.92, 0.1896, 0.006], ["S", 0.922, 0.1913, 0.1183], ["Mo", 0.4197, 0.8561, 0.0633], ["S", 0.0865, 0.5239, 0.0069], ["S", 0.0863, 0.5221, 0.1191], ["Mo", 0.42, 0.3566, 0.0622], ["S", 0.0865, 0.0221, 0.0063], ["S", 0.0869, 0.0239, 0.119], ["Mo", 0.5874, 0.69, 0.0628], ["S", 0.2534, 0.3571, 0.0061], ["S", 0.2535, 0.356, 0.1186], ["Mo", 0.7541, 0.0231, 0.0627], ["S", 0.4207, 0.6905, 0.0067], ["S", 0.4204, 0.6891, 0.1194], ["Mo", 0.587, 0.1899, 0.0623], ["S", 0.2525, 0.8561, 0.0078], ["S", 0.2532, 0.8567, 0.1195], ["Mo", 0.7534, 0.5231, 0.0628], ["S", 0.4197, 0.189, 0.006], ["S", 0.4205, 0.1904, 0.1179], ["Mo", 0.92, 0.8559, 0.0629], ["S", 0.5874, 0.5238, 0.0062], ["S", 0.5863, 0.5227, 0.1188], ["Mo", 0.92, 0.3565, 0.0623], ["S", 0.5864, 0.0222, 0.0067], ["S", 0.5867, 0.0237, 0.1186], ["N", 0.519, 0.312, 0.8434], ["Si", 0.1889, 0.6287, 0.88], ["N", 0.8806, 0.8136, 0.3835], ["Si", 0.4894, 0.719, 0.8197], ["N", 0.3975, 0.8009, 0.3327], ["N", 0.1464, 0.4803, 0.4817], ["N", 0.6625, 0.3177, 0.7522], ["N", 0.3663, 0.0543, 0.4759], ["Si", 0.2391, 0.5738, 0.7627], ["N", 0.2406, 0.4058, 0.5626], ["N", 0.9133, 0.8687, 0.5501], ["N", 0.6402, 0.7632, 0.364], ["Si", 0.4982, 0.719, 0.3282], ["Si", 0.0453, 0.865, 0.4016], ["Si", 0.2793, 0.9826, 0.368], ["O", 0.7395, 0.1387, 0.5871], ["Si", 0.3656, 0.5843, 0.5625], ["Si", 0.3591, 0.5191, 0.3976], ["N", 0.5282, 0.8831, 0.8157], ["N", 0.7741, 0.018, 0.2193], ["O", 0.2879, 0.2405, 0.4988], ["N", 0.308, 0.8135, 0.4787], ["N", 0.0876, 0.2218, 0.759], ["O", 0.2357, 0.6218, 0.5602], ["N", 0.0189, 0.5508, 0.8747], ["Si", 0.323, 0.4997, 0.8681], ["Si", 0.9476, 0.6136, 0.8378], ["Si", 0.4742, 0.7384, 0.6531], ["O", 0.8383, 0.9288, 0.2971], ["O", 0.0195, 0.2468, 0.669], ["N", 0.2805, 0.6006, 0.8258], ["N", 0.8547, 0.9947, 0.634], ["N", 0.4377, 0.6558, 0.5073], ["Si", 0.4743, 0.9821, 0.334], ["N", 0.4289, 0.2734, 0.4066], ["O", 0.7776, 0.513, 0.8333], ["Si", 0.4193, 0.2061, 0.293], ["Si", 0.672, 0.4471, 0.7144], ["N", 0.3032, 0.6377, 0.4118], ["O", 0.1493, 0.3805, 0.2864], ["N", 0.1306, 0.129, 0.5875], ["N", 0.2926, 0.1937, 0.779], ["O", 0.5968, 0.5423, 0.5293], ["O", 0.6346, 0.0851, 0.318], ["O", 0.7379, 0.689, 0.6252], ["O", 0.0127, 0.7904, 0.8446], ["N", 0.5849, 0.31, 0.3178], ["O", 0.1218, 0.567, 0.3372], ["Si", 0.2681, 0.2683, 0.5575], ["Si", 0.2524, 0.7618, 0.6874], ["O", 0.1908, 0.9204, 0.5499], ["Si", 0.2966, 0.6525, 0.4738], ["N", 0.285, 0.9088, 0.8061], ["N", 0.3084, 0.2657, 0.318], ["Si", 0.7823, 0.0878, 0.4339], ["Si", 0.7129, 0.2587, 0.3287], ["Si", 0.9927, 0.5824, 0.7247], ["N", 0.958, 0.4009, 0.5631], ["O", 0.8379, 0.5194, 0.6991], ["N", 0.4318, 0.3057, 0.5782], ["O", 0.3219, 0.9272, 0.6726], ["Si", 0.2491, 0.3253, 0.7842], ["Si", 0.8533, 0.8441, 0.6109], ["Si", 0.6902, 0.6691, 0.4031], ["Si", 0.0059, 0.2913, 0.726], ["Si", 0.4211, 0.899, 0.7759], ["N", 0.4259, 0.2044, 0.2321], ["N", 0.5596, 0.7619, 0.271], ["N", 0.6264, 0.0161, 0.4581], ["Si", 0.6943, 0.1846, 0.735], ["N", 0.3288, 0.4798, 0.7523], ["Si", 0.0418, 0.1215, 0.6438], ["Si", 0.7977, 0.3021, 0.5749], ["Si", 0.5381, 0.302, 0.6219], ["N", 0.4985, 0.6247, 0.8677], ["N", 0.5093, 0.5625, 0.4292], ["Si", 0.2207, 0.9017, 0.4933], ["Si", 0.4937, 0.0223, 0.6745], ["N", 0.549, 0.6716, 0.694], ["N", 0.1718, 0.0446, 0.3874], ["Si", 0.8947, 0.8148, 0.4931], ["Si", 0.2385, 0.7046, 0.3674], ["O", 0.5642, 0.3186, 0.4883], ["Si", 0.2667, 0.2267, 0.3784], ["O", 0.5036, 0.1608, 0.6488], ["O", 0.2418, 0.5316, 0.9112], ["N", 0.7098, 0.7269, 0.2151], ["O", 0.8491, 0.2172, 0.7518], ["N", 0.088, 0.7281, 0.689], ["Si", 0.084, 0.9554, 0.5772], ["O", 0.704, 0.291, 0.3878], ["Si", 0.8068, 0.8986, 0.3545], ["O", 0.3065, 0.6833, 0.652], ["Si", 0.7305, 0.05, 0.6359], ["Si", 0.1423, 0.0993, 0.7447], ["N", 0.2773, 0.3377, 0.8466], ["Si", 0.5454, 0.6258, 0.2358], ["N", 0.8741, 0.3289, 0.3063], ["Si", 0.7344, 0.8706, 0.2496], ["O", 0.7252, 0.1652, 0.6755], ["N", 0.431, 0.9964, 0.3925], ["Si", 0.4056, 0.2207, 0.4665], ["O", 0.4989, 0.0548, 0.877], ["N", 0.7384, 0.7347, 0.4656], ["N", 0.6781, 0.3551, 0.58], ["Si", 0.3408, 0.2172, 0.8394], ["Si", 0.3306, 0.9581, 0.8658], ["N", 0.6101, 0.5131, 0.7594], ["N", 0.412, 0.4692, 0.2414], ["Si", 0.104, 0.8283, 0.7938], ["O", 0.8187, 0.0345, 0.3836], ["Si", 0.04, 0.4187, 0.3104], ["N", 0.0752, 0.4752, 0.7321], ["N", 0.0113, 0.8665, 0.6298], ["O", 0.2803, 0.078, 0.8739], ["N", 0.1358, 0.079, 0.6835], ["N", 0.1578, 0.8062, 0.378], ["Si", 0.5982, 0.3581, 0.3784], ["Si", 0.6403, 0.4105, 0.8015], ["Si", 0.1171, 0.4569, 0.5443], ["Si", 0.5641, 0.6246, 0.4852], ["N", 0.4831, 0.6335, 0.6081], ["N", 0.3572, 0.0339, 0.3124], ["O", 0.6961, 0.5271, 0.3868], ["Si", 0.3168, 0.4149, 0.2924], ["N", 0.0163, 0.6514, 0.7798], ["N", 0.5587, 0.9201, 0.6462], ["Si", 0.0908, 0.3353, 0.446], ["N", 0.3222, 0.7449, 0.741], ["Si", 0.458, 0.9728, 0.4519], ["Si", 0.5805, 0.5897, 0.6459], ["Si", 0.5121, 0.5959, 0.7507], ["N", 0.2144, 0.3427, 0.4055], ["N", 0.0715, 0.918, 0.7496], ["Si", 0.5769, 0.3888, 0.5399], ["N", 0.2788, 0.804, 0.8978], ["N", 0.934, 0.2081, 0.4566], ["N", 0.5316, 0.0336, 0.7357], ["N", 0.049, 0.8496, 0.4659], ["N", 0.5754, 0.4341, 0.6629], ["Si", 0.0859, 0.893, 0.6869], ["N", 0.3898, 0.5424, 0.3371], ["H", 0.35, 0.1177, 0.2156], ["H", 0.719, 0.0153, 0.1898], ["H", 0.4411, 0.2932, 0.2156], ["H", 0.8109, 0.1091, 0.2377], ["H", 0.5823, 0.6162, 0.8776], ["H", 0.5479, 0.0073, 0.8647], ["H", 0.3526, 0.8218, 0.9232], ["H", 0.5605, 0.2812, 0.8703]]}, "definitions": "The barrier for holes is the channel's valence edge less the insulator's, and that for electrons is the insulator's conduction edge less the channel's. By our own rule, the glass's valence edge passes over one filled level for every 20 anions, which in oxides usually puts it 0.2 to 0.7 eV under the highest, and with nitrogen can put it further. Its conduction edge passes over up to as many empty levels that are spread over fewer than ten atoms.", "notes_on_the_results": {"why_null": "Most of this design's stacks have no gap, so charge can cross their interfaces and pin the line-up. The mean barriers are left null, as are those of each stack with no gap."}, "run_times": ["r²SCAN and HSE06 on the channel in our DFT code, 2 runs (3 to 12 atoms): 8 to 30 s each on 16 vCPUs (AMD EPYC, Intel Xeon).", "melt, quench and vibrations of the glass with PET-MAD, 6 runs (129 atoms): 2,822 to 3,154 s each on 4 vCPUs (AMD EPYC).", "r²SCAN relaxation of the glass in our DFT code, 5 runs (129 atoms): 83 to 142 s each on 16 vCPUs (AMD EPYC, Intel Xeon).", "levels of the glass in our DFT code, once with HSE06 and twice with dielectric-dependent PBE0, 5 runs (129 atoms): 141 to 441 s each on 16 vCPUs (AMD EPYC, Intel Xeon).", "r²SCAN relaxation of the glass in our DFT code, with no result: 363 s on 16 vCPUs (Intel Xeon).", "melt and quench of the film with PET-MAD, 16 runs (150 atoms): 1,749 to 3,215 s each on 4 vCPUs (AMD EPYC).", "relaxation of the sheet on the film with PET-MAD and D3, 16 runs (186 atoms): 266 to 916 s each on 4 vCPUs (AMD EPYC, Intel Xeon).", "r²SCAN+rVV10 relaxation of the stack in our DFT code, 16 runs (186 atoms): 59 to 168 s each on 16 vCPUs (AMD EPYC)."]}